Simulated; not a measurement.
{"formula": "Bi5Nb3O15", "space_group": "Pnc2", "property": "electric field gradients and quadrupole couplings", "method": {"name": "r²SCAN+rVV10", "program": "dft", "known_error": "In our tests on 74 crystals, 83 quadrupole couplings of various elements lay typically 10% from the measured ones, and within 25% four times in five, though small ones can be far off."}, "notes": ["The gradients are for atoms at rest. Vzz is the tensor's principal value of largest size. A coupling is the size of eQVzz/h, for the isotope's tabulated quadrupole moment Q (Stone, IAEA, INDC(NDS)-0833, 2021, and for Bi arXiv:2503.19488). A site's number counts its element's sites in the structure's order. The gradients are calculated with harder PAW data than usual, which can change the gradients at elements other than Bi by about a tenth.", "Spin–orbit coupling is left out, which can move the gradients at and beside Bi. In our tests it moved some heavy elements' by next to nothing, and Bi's in Bi₂Se₃ by over half.", "The remaining notes are on the crystal's structure and ground state.", "The gap in r²SCAN+rVV10 is typically 20 to 30% too narrow, by our tests."], "structure": {"cell": {"a": 21.429, "b": 5.459, "c": 5.53}, "sites": [["Bi", "2a", 0, 0, 0], ["Bi", "4c", 0.257, 0.0097, 0.0581], ["Bi", "4c", 0.3765, 0.5207, 0.0155], ["Nb", "2b", 0.5, 0, 0.0751], ["Nb", "4c", 0.1093, 0.0004, 0.5809], ["O", "2a", 0, 0, 0.6177], ["O", "4c", 0.0904, 0.7711, 0.8681], ["O", "4c", 0.0885, 0.2446, 0.8529], ["O", "4c", 0.1919, 0.0082, 0.5864], ["O", "4c", 0.3063, 0.7495, 0.3251], ["O", "4c", 0.3084, 0.2444, 0.3134], ["O", "4c", 0.4117, 0.5922, 0.6356], ["O", "4c", 0.4804, 0.2459, 0.3635]], "relaxed_in": "r²SCAN+rVV10", "starting_structure": "a calculated one from the Materials Project"}, "values": {"sites": {"Bi1": {"Vzz_1e21_V_per_m2": -81.2, "asymmetry": 0.13, "Vzz_axis": "along c (towards a neighbouring O)", "isotope": "209Bi", "quadrupole_coupling_size_MHz": 828, "highest_NQR_line_MHz": 138}, "Bi2": {"Vzz_1e21_V_per_m2": -33.8, "asymmetry": 0.58, "Vzz_axis": "at 61° to its shortest bond (to O)", "isotope": "209Bi", "quadrupole_coupling_size_MHz": 345, "highest_NQR_line_MHz": 55.8}, "Bi3": {"Vzz_1e21_V_per_m2": -34.7, "asymmetry": 0.55, "Vzz_axis": "at 21° to its shortest bond (to O)", "isotope": "209Bi", "quadrupole_coupling_size_MHz": 354, "highest_NQR_line_MHz": 57.6}, "Nb1": {"Vzz_1e21_V_per_m2": 4.56, "asymmetry": 0.72, "isotope": "93Nb", "quadrupole_coupling_size_MHz": 35.3, "highest_NQR_line_MHz": 5.63}, "Nb2": {"Vzz_1e21_V_per_m2": 3.08, "asymmetry": 0.39, "isotope": "93Nb", "quadrupole_coupling_size_MHz": 23.8, "highest_NQR_line_MHz": 3.92}, "O1": {"Vzz_1e21_V_per_m2": 4.78, "asymmetry": 0.15, "isotope": "17O", "quadrupole_coupling_size_MHz": 2.96, "highest_NQR_line_MHz": 0.883}, "O2": {"Vzz_1e21_V_per_m2": -2.69, "asymmetry": 0.52, "isotope": "17O", "quadrupole_coupling_size_MHz": 1.67, "highest_NQR_line_MHz": 0.477}, "O3": {"Vzz_1e21_V_per_m2": -2.64, "asymmetry": 0.56, "isotope": "17O", "quadrupole_coupling_size_MHz": 1.64, "highest_NQR_line_MHz": 0.465}, "O4": {"Vzz_1e21_V_per_m2": -4.14, "asymmetry": 0.08, "isotope": "17O", "quadrupole_coupling_size_MHz": 2.56, "highest_NQR_line_MHz": 0.768}, "O5": {"Vzz_1e21_V_per_m2": -5.28, "asymmetry": 0.39, "isotope": "17O", "quadrupole_coupling_size_MHz": 3.27, "highest_NQR_line_MHz": 0.954}, "O6": {"Vzz_1e21_V_per_m2": -5.99, "asymmetry": 0.75, "isotope": "17O", "quadrupole_coupling_size_MHz": 3.71, "highest_NQR_line_MHz": 1.02}, "O7": {"Vzz_1e21_V_per_m2": 3.59, "asymmetry": 0.71, "isotope": "17O", "quadrupole_coupling_size_MHz": 2.22, "highest_NQR_line_MHz": 0.616}, "O8": {"Vzz_1e21_V_per_m2": 1.13, "asymmetry": 0.62, "isotope": "17O", "quadrupole_coupling_size_MHz": 0.698, "highest_NQR_line_MHz": 0.197}}}, "ground_state": {"method": "r²SCAN+rVV10", "program": "dft", "energy_above_hull_meV_per_atom": 14, "magnetic_order": "none"}, "notes_on_the_results": {"notes": ["By Löwdin's projections, Bi1's p orbital along the axis of Vzz holds 0.64 electrons, and the two across it 0.48 each on average; Bi2's p orbital along the axis of Vzz holds 0.68 electrons, and the two across it 0.52 each on average; Bi3's p orbital along the axis of Vzz holds 0.59 electrons, and the two across it 0.50 each on average. These counts move charge from anions to cations, so they compare only between sites with like neighbours, and to about 0.03 electron. So small an imbalance says little about the gradient."]}, "run_times": {"this_property": ["r²SCAN+rVV10 single point with electric field gradients (46 atoms, 64 k-points, 800 eV cutoff): 84 s on 16 vCPUs (AMD EPYC).", "r²SCAN+rVV10 single point (46 atoms, 64 k-points): 52 s on 16 vCPUs (AMD EPYC).", "Together these used 36 vCPU-minutes."]}}